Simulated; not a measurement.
{"formula": "CsCdSbS3", "space_group": "P2_1/m", "property": "Mössbauer parameters", "of": {"nucleus": "121Sb"}, "method": {"name": "r²SCAN+rVV10", "program": "dft", "known_error": "In our tests its isomer shifts missed 16 measured ones by 0.5 mm/s on average, and its quadrupole couplings missed 83 measured ones of various elements, three of them Sb's, by 10% in the median."}, "notes": ["The parameters are for atoms at rest. Velocities are for the γ ray of 37.13 keV. The coupling is eQVzz, for the ground level's tabulated quadrupole moment Q of −543 mb (Stone, IAEA, INDC(NDS)-0833, 2021).", "The isomer shift is against InSb, from the density at the nucleus by a straight line that is fitted to the measured shifts of 16 sites. In our tests that line put InSb itself at +0.47 mm/s, and not at zero. How well it ranks similar crystals hasn't been tested.", "Spin–orbit coupling is left out, which can move the gradients at and beside Sb. In our tests it moved some heavy elements' by next to nothing, and Bi's in Bi₂Se₃ by over half.", "The remaining notes are on the crystal's structure and ground state.", "The gap in r²SCAN+rVV10 is typically 20 to 30% too narrow, by our tests."], "values": {"sites": {"Sb": {"isomer_shift_mm_per_s": -6.93, "quadrupole_coupling_mm_per_s": 9.71, "Vzz_1e21_V_per_m2": -22.1, "asymmetry": 0.05, "Vzz_axis": "towards a neighbouring S"}}}, "structure": {"cell": {"a": 9.316, "b": 4.107, "c": 10.184, "beta": 106.28}, "sites": [["Cs", "2e", 0.1873, 0.25, 0.2294], ["Cd", "2e", 0.1023, 0.25, 0.6121], ["Sb", "2e", 0.6539, 0.25, 0.1271], ["S", "2e", 0.1522, 0.25, 0.8717], ["S", "2e", 0.5618, 0.25, 0.8783], ["S", "2e", 0.8115, 0.25, 0.4901]], "relaxed_in": "r²SCAN+rVV10", "starting_structure": "a calculated one from the Alexandria database"}, "ground_state": {"method": "r²SCAN+rVV10", "program": "dft", "energy_above_hull_meV_per_atom": 59, "magnetic_order": "none"}, "notes_on_the_results": {"notes": ["By Löwdin's projections, Sb's valence shell holds 1.89 s and 2.34 p electrons, of which the p orbital along the axis of Vzz holds 0.85 electrons, and the two across it 0.74 each on average. These counts move charge from anions to cations, so they compare only between sites with like neighbours, and to about 0.03 electron. In our tests an imbalance of under 0.2 electron followed the gradient poorly. In a few test crystals an s electron was worth about −19 mm/s of shift, and a p electron +1."]}, "run_times": {"this_property": ["r²SCAN+rVV10 single point with electric field gradients (12 atoms, 100 k-points): 6 s on 16 vCPUs (AMD EPYC).", "r²SCAN+rVV10 single point (12 atoms, 100 k-points): 24 s on 16 vCPUs (Intel Xeon).", "Together these used 8.0 vCPU-minutes."]}}